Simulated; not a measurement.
{"formula": "La2ZnGa", "space_group": "Fm-3m", "property": "orbital make-up of the electronic states", "method": {"name": "r²SCAN, with Löwdin's projections of the states", "program": "our DFT code", "known_error": "In our tests on 61 crystals, our DFT code and VASP agreed within 0.05 eV on a centre and 1 point on a share nine times in ten, but another choice of orbitals often changes a share by 10 to 60% of itself, and typically moves a centre by 0.1 eV, or by 0.3 for an early metal's d and 0.7 for a metal's p."}, "notes": ["Our DFT code projects the states on free atoms' orbitals, made orthogonal by Löwdin's method, and our own script averages over energy, so counts and shares are approximate.", "A shell's centre is the mean energy of the middle 80% of its filled states, over all its element's atoms, and its marks are the means around their 10% and 90% points. Its count includes its share of the bonds, so a formally empty shell has one too.", "In our tests against measurement (in arXiv:1505.05245 and arXiv:2007.11150), r²SCAN put the d states of Zn and Cd 1.6 to 3.2 eV too high.", "Energies are from the Fermi level, and states are counted down to −12 eV, or −17 for La 5d, Zn 3d, Ga 4s and Ga 4p. A shell may have gaps between its marks, so its centre is a mean and needn't be a level. Weight in a distant band can pull a mark far out, and the centre too.", "Densities of states are of both spins, and are converged to about 5%, except beside narrow peaks and in dips. Those at the Fermi level are averaged over about 0.1 eV, so beside a steep edge they take in its tail.", "The rest of the states lies in shells that aren't named, such as most elements' outer s, or in no orbital, as between the atoms. Most metals' empty p shells aren't projected on, so their neighbours' counts and shares take in part of that weight.", "The d shell of La is wide enough to take in part of the neighbours' states, so its weight in the filled states and at the Fermi level can be too high.", "The f shell of La is empty in the free atom, so its count is mixed in from other states, and its weight in the filled states and at the Fermi level depends much on the projection."], "values": {"filled_shells": {"La 5d": {"electrons_per_atom": 2.4, "centre_eV": -1.69, "lower_mark_eV": -5.1, "upper_mark_eV": -0.2}, "La 4f": {"electrons_per_atom": 0.2, "centre_eV": -0.96, "lower_mark_eV": -3.6, "upper_mark_eV": -0.1}, "Zn 3d": {"electrons_per_atom": 9.9, "centre_eV": -7.27, "lower_mark_eV": -7.3, "upper_mark_eV": -7.2}, "Ga 4s": {"electrons_per_atom": 1.2, "centre_eV": -5.79, "lower_mark_eV": -6.4, "upper_mark_eV": -4.2}, "Ga 4p": {"electrons_per_atom": 2.2, "centre_eV": -1.25, "lower_mark_eV": -3.1, "upper_mark_eV": -0.3}}, "states_at_the_fermi_level_per_eV_per_atom": 0.97, "mean_states_per_eV_per_atom_in_ranges_from_the_fermi_level": {"−1.5 to 0 eV": 0.85, "−0.3 to 0 eV": 0.97, "0 to 0.3 eV": 0.79, "0 to 1.5 eV": 1.02}, "shares_at_the_fermi_level_percent": {"La 5d": 72, "Ga 4p": 10, "La 4f": 6, "Ga 4s": 1, "the rest": 10}, "states_at_the_fermi_level_per_eV_per_atom_of_its_element": {"La 5d": 1.4, "La 4f": 0.12, "Zn 3d": 0.015, "Ga 4s": 0.035, "Ga 4p": 0.4}}, "structure": {"cell": {"a": 7.533}, "sites": [["La", "8c", 0.25, 0.25, 0.25], ["Zn", "4a", 0, 0, 0], ["Ga", "4b", 0.5, 0.5, 0.5]], "relaxed_in": "r²SCAN", "starting_structure": "a calculated one from the Alexandria database"}, "ground_state": {"method": "r²SCAN", "program": "our DFT code", "energy_above_hull_meV_per_atom": 25, "magnetic_order": "none"}, "notes_on_the_results": {"notes": ["Within 1.5 eV of the Fermi level the density of states, per eV and atom and averaged over about 0.1 eV, is highest (2.04) at +1.05 eV. Within 1.5 eV of the Fermi level it is lowest (0.23) at +0.55 eV."]}, "run_times": {"this_property": ["Our DFT code, r²SCAN single point with density of states (4 atoms, 8×8×8 k-mesh, 15×15×15 k-mesh for the density of states): 12 s on 4 vCPUs (AMD EPYC)."]}}